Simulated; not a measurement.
{"formula": "LaYPdAg", "space_group": "F-43m", "property": "plasma frequency and Fermi velocity", "method": {"name": "r²SCAN", "program": "The DFT code and BoltzTraP2 26.3.1", "known_error": "In our tests on 28 metals, its plasma frequencies missed the measured ones by 13% in the median and were mostly too high, most of all in the magnets Fe and FeSn, at 1.7 and 2.6 times the measured."}, "notes": ["BoltzTraP2 interpolated the bands from 195 irreducible k-points. The sums over the Fermi surface are at 300 K, without spin–orbit coupling. The plasma frequency is Drude's, unscreened. All electrons are taken to have one mean free path λ, which isn't calculated. Correlations that make electrons heavier are left out."], "structure": {"cell": {"a": 7.315}, "sites": [["La", "4a", 0, 0, 0], ["Y", "4b", 0.5, 0.5, 0.5], ["Pd", "4c", 0.25, 0.25, 0.25], ["Ag", "4d", 0.75, 0.75, 0.75]], "relaxed_in": "r²SCAN", "starting_structure": "a calculated one from the Alexandria database"}, "values": {"plasma_frequency_eV": 4.69, "rms_fermi_velocity_1e5_m_per_s": 5.12, "resistivity_times_mean_free_path_1e-16_ohm_m2": 12.1}, "ground_state": {"method": "r²SCAN", "program": "dft", "energy_above_hull_meV_per_atom": 77, "magnetic_order": "none"}, "notes_on_the_results": {"notes": ["On their own k-mesh, these sums have 0.79 states per eV and atom at the Fermi level."]}, "run_times": {"this_property": ["r²SCAN single point with band energies, 5 runs (4 atoms, 432 k-points): from 16 s (bands at 35 k-points) to 58 s (bands at 320 k-points) on 4 vCPUs (Intel Xeon), summing to 3.2 min.", "BoltzTraP2, band interpolation and Boltzmann transport, 3 runs (4 atoms, 4 bands): from 6 s (84 irreducible k-points) to 7 s (195 irreducible k-points) on 4 vCPUs (Intel Xeon), summing to 20 s.", "Together these used 14 vCPU-minutes."]}}